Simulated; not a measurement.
{"formula": "Rb2KVCl6", "space_group": "C2/m", "property": "magnetic ground state among collinear orders", "method": {"name": "r²SCAN+U+rVV10 (U = 1 eV on V)", "program": "dft", "known_error": "On oxides and halides with a U in our tests, it told rightly whether a magnet has a net moment or is an antiferromagnet in 158 of 184, missed measured ordered moments by 0.3 μB on average, and gave an order to 10 of 11 that really have none. Its competing phases and elements may have used any of our builds. Put on one zero, their energies agreed within 0.13 meV per atom in nine of ten, but about one magnetic run in fifty ended in another state."}, "notes": ["The moments are spins alone, and a site's is that within a sphere whose radius is about 0.4 of its atom's shortest bond.", "In our tests on five chlorides and bromides, the gap in r²SCAN with a U was up to 1.5 eV too narrow.", "With a U, an order of the d orbitals can distort a crystal far more than it really does."], "caution": "Some of these results are doubtful; see the notes after them.", "structure": {"cell": {"a": 12.546, "b": 7.233, "c": 7.646, "beta": 123.71}, "sites": [["Rb", "4i", 0.2413, 0, 0.7388], ["K", "2a", 0, 0, 0], ["V", "2d", 0, 0.5, 0.5], ["Cl", "4i", 0.2813, 0, 0.2044], ["Cl", "8j", 0.0468, 0.2672, 0.3304]], "relaxed_in": "r²SCAN+U+rVV10 (U = 1 eV on V)", "starting_structure": "a calculated one from the Alexandria database"}, "values": {"magnetic_order": "ferromagnetic", "kind_of_order_is_decided_in_this_method": false, "net_moment_μB_per_formula_unit": 2.0, "magnetisation_T": 0.081, "site_moments_μB": {"V": 1.75}, "list_of_orders": [{"order": "spins opposed in none of the V–V pairs at 7.24 Å and all at 7.59 Å", "energy_meV_per_magnetic_atom": -0.2}, {"order": "spins opposed in 2/3 of the V–V pairs at 7.24 Å and half at 7.59 Å", "energy_meV_per_magnetic_atom": -0.1}, {"order": "parallel spins", "energy_meV_per_magnetic_atom": 0}, {"order": "spins opposed in 2/3 of the V–V pairs at 7.24 Å and all at 7.59 Å", "energy_meV_per_magnetic_atom": 0.1}]}, "ground_state": {"method": "r²SCAN+U+rVV10", "program": "dft", "energy_above_hull_meV_per_atom": 20}, "notes_on_the_results": {"notes": ["By their coarse meshes of k-points, the list's energies can be several meV off.", "The crystal's relaxation moved far from the starting structure.", "The crystal's relaxation began in space group Fm-3m with 10 atoms in the primitive cell, and didn't keep that symmetry.", "The magnetic order is undecided, since the lowest states are too close to rank with confidence. One of them has opposed spins and no net moment, and the values are for another. The spins lie 7.2 Å or more apart and hardly couple, so they would be paramagnetic at all but the lowest temperatures.", "No state is clearly lower than this one, of those found from six collinear starts. The list's distances and energies, per V, are from rougher runs with fewer k-points, on the structure relaxed from parallel spins. With the full k-points, and relaxed only where that promised a gain, the best other state lies 0.2 meV per V lower. That is so slight that parallel spins are shown by convention. The gap depends on the order: in r²SCAN+U+rVV10 and on the same k-points, another state, with opposed spins and no net moment, has a gap that is 0.05 eV wider. The list leaves out further states, from +0.2 up.", "The electrons with a U may settle in several states, and this is the lowest that a search found in this cell. The orbitals with a U have less symmetry than the starting structure, and the atoms were free to follow. A run that starts from free atoms' orbitals, with high parallel spins, ends instead in a metal. That lies 49 meV per atom above the lowest state that a search of the orbitals finds, with both on a starting guess that a learned potential had relaxed and DFT hadn't."]}}